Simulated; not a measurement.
{"formula": "Ag4Au4Sb", "space_group": "I4/mmm", "property": "optical response and colour of a metal", "method": {"name": "r²SCAN", "program": "dft", "known_error": "In our tests on 21 metals, its reflectance near 633 nm missed the measured one by 4 percentage points in the median, but by 19 to 28 in copper, TiN and AuAl₂, and in an earlier test by 38 in VN."}, "notes": ["The spectrum is that of independent particles, without local fields or spin–orbit coupling. The free electrons' damping isn't calculated, but taken as 0.1 eV. The transitions between bands are smeared by 0.1 eV, and their lifetimes, which would smooth peaks and dips, are left out.", "A reflectance is a flat surface's at normal incidence, and the colour is that of its mirror reflection in daylight. They and ε are means over polarisations. The film is free-standing and has that mean ε, and the sunlight is AM1.5G. The sphere is far smaller than the wavelength, and a value for a range is a mean over photon energy.", "r²SCAN puts the filled d bands of Ag and Au too high, so any transitions from them begin too low, in a true metal by some tenths of an eV.", "The lowest plasmon is taken as the first energy at which ε₁ rises through zero with an ε₂ under 2, or under 5 if that zero is sharp."], "values": {"unscreened_plasma_energy_of_free_electrons_eV": 5.98, "polarisation_of_plasmon_and_onset": "none, as they are those of the mean ε", "lowest_plasmon_eV": null, "interband_onset_eV": null, "reflectance_percent": {"450 nm": 64, "550 nm": 68, "633 nm": 73, "650 nm": 72}, "permittivity_at_633_nm": {"ε1": -17, "ε2": 18}, "interband_ε2": {"0.5 eV": 88, "0.75 eV": 54, "1 eV": 41, "1.25 eV": 34, "1.5 eV": 27, "2 eV": 16, "3 eV": 6.8, "5 eV": 4.6}, "plasmonic_quality_−ε1/ε2_at_633_nm": 0.94, "colour_CIELAB": {"L*": 86, "a*": 2, "b*": 5, "C*": 5}, "sunlight_absorbed_by_an_opaque_piece_percent": 28, "daylight_through_a_10_nm_film_percent": 28, "width_of_hyperbolic_range_eV": 0.0, "absorption_of_a_small_sphere_in_water_um2_per_um3": {"400 to 700 nm": 21, "700 to 1350 nm": 3.4}, "mean_interband_ε2_from_800_to_2500_nm": 45}, "structure": {"cell": {"a": 8.724, "c": 4.312}, "sites": [["Ag", "8h", 0.3297, 0.3297, 0], ["Au", "8i", 0.3357, 0, 0], ["Sb", "2a", 0, 0, 0]], "relaxed_in": "r²SCAN", "starting_structure": "a calculated one from the Alexandria database"}, "ground_state": {"method": "r²SCAN", "program": "dft", "energy_above_hull_meV_per_atom": 62, "magnetic_order": "none"}, "notes_on_the_results": {"notes": ["The mean ε₁ first rises through zero at 8.43 eV, but with an ε₂ of 2.7 that is too damped to count as a plasmon. With such a loss a zero counts only if its width is under a fifth of its energy, and this one's width is more than that energy. The mean ε has no plasmon up to 22 eV.", "The mean ε₂ of the transitions between bands is already over 1 at 0.3 eV, the lowest energy that is looked at, so no onset is given.", "At 633 nm, depending on the polarisation, it reflects 75% across c and 69% along c, a contrast of 6 points.", "The absorption of a small sphere of it in water has no strong, clear peak between 0.5 and 5 eV, but rises to 87 μm² per μm³ by 5 eV. The sphere's plasmon needs ε₁ near −3.5 and a small ε₂.", "From 7.52 eV to 8 eV, the highest that is looked at, ε₁ is negative for one polarisation and positive for another. But to count as hyperbolic it has to be larger in size than ε₂ in both, and no such range is 0.05 eV wide. Within that stretch it comes nearest at 7.64 eV, where ε is −0.18 + 3.1i across c and 0.14 + 3.3i along c."]}, "run_times": {"this_property": ["r²SCAN single point with independent-particle optics (9 atoms, 360 k-points, 134 bands, k·p interpolation between the k-points): 70 s on 4 vCPUs (AMD EPYC)."]}}